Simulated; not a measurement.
{"formula": "BaLaCu2Sb2", "space_group": "P-3m1", "property": "Bader charges", "method": {"name": "r²SCAN+rVV10, with Bader's analysis of the density", "program": "our DFT code", "known_error": "In our tests on over 100 crystals, our DFT code's and VASP's mean charges of an element differed by 0.01 e in the median, and by about 0.3 e at most, in perchlorates, where our DFT code's match a calculation with all the electrons."}, "notes": ["A Bader charge is not an oxidation state: in a salt it's usually smaller, and in an alloy it also counts how the atoms share the space.", "Our own script averages the atoms' charges, and gives any maximum of the density on a bond between two like atoms of a non-metal or metalloid to those atoms.", "Electrons between the atoms, as in an electride, count as an atom's unless the density has a maximum there.", "The values leave out spin–orbit coupling."], "structure": {"cell": {"a": 4.461, "c": 9.239}, "sites": [["Ba", "1a", 0, 0, 0], ["La", "1b", 0, 0, 0.5], ["Cu", "2d", "1/3", "2/3", 0.289], ["Sb", "2d", "1/3", "2/3", 0.7368]], "relaxed_in": "r²SCAN+rVV10", "starting_structure": "a calculated one from the Alexandria database"}, "values": {"mean_charges_e": {"Ba": 1.28, "La": 1.49, "Cu": -0.36, "Sb": -1.03}, "mean_basin_volumes_Å3": {"Ba": 28.6, "La": 23.2, "Cu": 19.4, "Sb": 34.4}}, "ground_state": {"method": "r²SCAN+rVV10", "program": "our DFT code", "energy_above_hull_meV_per_atom": 51, "magnetic_order": "none"}, "run_times": {"this_property": ["Our DFT code, r²SCAN+rVV10 single point with Bader charges (6 atoms, 576 k-points): 23 s on 4 vCPUs (AMD EPYC)."]}}